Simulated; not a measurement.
{"formula": "La3Cu4Ag2", "space_group": "C2/m", "property": "optical response and colour of a metal", "method": {"name": "r²SCAN", "program": "dft", "known_error": "In our tests on 21 metals, its reflectance near 633 nm missed the measured one by 4 percentage points in the median, but by 19 to 28 in copper, TiN and AuAl₂, and in an earlier test by 38 in VN."}, "notes": ["The spectrum is that of independent particles, without local fields or spin–orbit coupling. The free electrons' damping isn't calculated, but taken as 0.1 eV. The transitions between bands are smeared by 0.1 eV, and their lifetimes, which would smooth peaks and dips, are left out.", "A reflectance is a flat surface's at normal incidence, and the colour is that of its mirror reflection in daylight. They and ε are means over polarisations. The film is free-standing and has that mean ε, and the sunlight is AM1.5G. The sphere is far smaller than the wavelength, and a value for a range is a mean over photon energy.", "r²SCAN puts the filled d bands of Cu and Ag too high, so any transitions from them begin too low, in a true metal by some tenths of an eV. r²SCAN misplaces the f levels of La, so the transitions from or to them are unreliable.", "The lowest plasmon is taken as the first energy at which ε₁ rises through zero with an ε₂ under 2, or under 5 if that zero is sharp. The strongest peak of energy loss can lie far higher. Over 8 eV ε₁ often grazes zero, so the plasmon can be many eV wide, and another zero could have counted. Its energy hasn't been tested against measurement."], "structure": {"cell": {"a": 10.989, "b": 4.436, "c": 8.64, "beta": 109.17}, "sites": [["La", "2a", 0, 0, 0], ["La", "4i", 0.3398, 0, 0.326], ["Cu", "4i", 0.0577, 0, 0.4002], ["Cu", "4i", 0.272, 0, 0.9509], ["Ag", "4i", 0.3793, 0, 0.7179]], "relaxed_in": "r²SCAN", "starting_structure": "a calculated one from the Alexandria database"}, "values": {"unscreened_plasma_energy_of_free_electrons_eV": 4.61, "least_unscreened_plasma_energy_over_polarisations_eV": 3.81, "polarisation_of_plasmon_and_onset": "in the direction in which the crystal conducts best", "lowest_plasmon_eV": 11.24, "interband_onset_eV": null, "reflectance_percent": {"450 nm": 44, "550 nm": 55, "633 nm": 73, "650 nm": 76}, "permittivity_at_633_nm": {"ε1": -11, "ε2": 7.1}, "interband_ε2": {"0.5 eV": 50, "0.75 eV": 47, "1 eV": 55, "1.25 eV": 40, "1.5 eV": 18, "2 eV": 6.6, "3 eV": 8.2, "5 eV": 4.8}, "plasmonic_quality_−ε1/ε2_at_633_nm": 1.5, "colour_CIELAB": {"L*": 80, "a*": 11, "b*": 13, "C*": 17}, "sunlight_absorbed_by_an_opaque_piece_percent": 32, "daylight_through_a_10_nm_film_percent": 49, "width_of_hyperbolic_range_eV": 0.0, "absorption_of_a_small_sphere_in_water_um2_per_um3": {"400 to 700 nm": 29, "700 to 1350 nm": 3.2}, "mean_interband_ε2_from_800_to_2500_nm": 43}, "ground_state": {"method": "r²SCAN", "program": "dft", "energy_above_hull_meV_per_atom": 22, "magnetic_order": "none"}, "notes_on_the_results": {"notes": ["The free electrons' plasma energy is 4.61 eV (5.0 along b, 4.9 at 26° from c and 3.8 at 46° from a). The plasmon is given for light polarised in the direction in which the crystal conducts best. That polarisation's ε₁ first rises through zero at 5.49 eV, but with an ε₂ of 3.6 that is too damped to count as a plasmon. With such a loss a zero counts only if its width is under a fifth of its energy, and this one's width is 2.20 eV. The lowest zero that is sharp, or has little loss, is the plasmon at 11.24 eV.", "Up to 8 eV, the mean ε₂ of the transitions between bands has local peaks of 8.6 at 3.4 eV and 5.5 at 6.2 eV. For light polarised in the direction in which the crystal conducts best, the ε₂ of the transitions between bands is already over 1 at 0.3 eV, the lowest energy that is looked at, so no onset is given. A clear window, in which it stays under 1 just above the plasmon, is looked for only where the plasmon lies under 5 eV.", "At 633 nm, depending on the polarisation, the reflectance runs from 69 to 76%, a contrast of 7 points.", "The absorption of a small sphere of it in water has no strong, clear peak between 0.5 and 5 eV, but rises to 86 μm² per μm³ by 5 eV. The sphere's plasmon needs ε₁ near −3.5 and a small ε₂.", "From 5.41 eV to 6.21 eV, ε₁ is negative for one polarisation and positive for another, and that is the widest of several such stretches. But to count as hyperbolic it has to be larger in size than ε₂ in both, and no such range is 0.05 eV wide. Within that stretch it comes nearest at 5.92 eV, where ε is −1.7 + 4.3i at 50° from a and 1.2 + 4.6i at 31° from c."]}, "run_times": {"this_property": ["r²SCAN single point with independent-particle optics (9 atoms, 375 k-points, 169 bands, k·p interpolation between the k-points): 74 s on 16 vCPUs (AMD EPYC)."]}}